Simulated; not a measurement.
{"formula": "Rb3As2Br6Cl3", "space_group": "P-3m1", "property": "electric field gradients and quadrupole couplings", "method": {"name": "r²SCAN+rVV10", "program": "dft", "known_error": "In our tests on 74 crystals, 83 quadrupole couplings of various elements lay typically 10% from the measured ones, and within 25% four times in five, though small ones can be far off."}, "notes": ["The gradients are for atoms at rest. Vzz is the tensor's principal value of largest size. A coupling is the size of eQVzz/h, for the isotope's tabulated quadrupole moment Q (Stone, IAEA, INDC(NDS)-0833, 2021). A site's number counts its element's sites in the structure's order.", "The remaining notes are on the crystal's structure and ground state.", "The gap of a halide in r²SCAN+rVV10 is typically 25 to 35% too narrow, by our tests."], "structure": {"cell": {"a": 7.38, "c": 9.046}, "sites": [["Rb", "1a", 0, 0, 0], ["Rb", "2d", "1/3", "2/3", 0.3087], ["As", "2d", "1/3", "2/3", 0.8184], ["Br", "6i", 0.1696, 0.8304, 0.6696], ["Cl", "3e", 0.5, 0, 0]], "relaxed_in": "r²SCAN+rVV10", "starting_structure": "a calculated one, made by putting other elements into a structure from the Materials Project or the Crystallography Open Database and relaxing it with the learned potential PET-OMat"}, "values": {"sites": {"Rb1": {"Vzz_1e21_V_per_m2": -0.2, "asymmetry": 0.0, "isotope": "87Rb", "quadrupole_coupling_size_MHz": 0.648, "highest_NQR_line_MHz": 0.324}, "Rb2": {"Vzz_1e21_V_per_m2": 0.0}, "As": {"Vzz_1e21_V_per_m2": -3.14, "asymmetry": 0.0, "isotope": "75As", "quadrupole_coupling_size_MHz": 23.6, "highest_NQR_line_MHz": 11.8}, "Br": {"Vzz_1e21_V_per_m2": 40.5, "asymmetry": 0.01, "isotope": "79Br", "quadrupole_coupling_size_MHz": 302, "highest_NQR_line_MHz": 151}, "Cl": {"Vzz_1e21_V_per_m2": 13.9, "asymmetry": 0.01, "Vzz_axis": "towards a neighbouring As", "isotope": "35Cl", "quadrupole_coupling_size_MHz": 27.5, "highest_NQR_line_MHz": 13.8}}}, "ground_state": {"method": "r²SCAN+rVV10", "program": "dft", "energy_above_hull_meV_per_atom": 2, "magnetic_order": "none"}, "notes_on_the_results": {"notes": ["Among the atoms of Cl, Vzz lies along 3 different directions.", "By Löwdin's projections, Cl's p orbital along the axis of Vzz holds 1.65 electrons, and the two across it 1.95 each on average. These counts move charge from anions to cations, so they compare only between sites with like neighbours, and to about 0.03 electron. In our tests such counts followed large changes of a gradient, but not always those of about 10%.", "At Rb2, Vzz is under 0.005 in size, and is counted as zero."]}, "run_times": {"this_property": ["r²SCAN+rVV10 single point with electric field gradients (14 atoms, 100 k-points): 25 s on 4 vCPUs (Intel Xeon).", "r²SCAN+rVV10 single point (14 atoms, 100 k-points): 59 s on 4 vCPUs (Intel Xeon).", "Together these used 5.6 vCPU-minutes."]}}